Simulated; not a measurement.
{"formula": "C13H14ClNO7S", "space_group": "P-1", "property": "electric field gradients and quadrupole couplings", "method": {"name": "r²SCAN+rVV10", "program": "dft", "known_error": "In our tests on 74 crystals, 83 quadrupole couplings of various elements lay typically 10% from the measured ones, and within 25% four times in five, though small ones can be far off."}, "notes": ["The gradients are for atoms at rest. Vzz is the tensor's principal value of largest size. A coupling is the size of eQVzz/h, for the isotope's tabulated quadrupole moment Q (Stone, IAEA, INDC(NDS)-0833, 2021). A site's number counts its element's sites in the structure's order.", "Our tests had no ²H, and no ¹⁴N in a molecule. Where water or a CH₃, NH₃ or NH₄ group turns, a measured coupling is an average, and can be far smaller.", "The remaining notes are on the crystal's structure and ground state.", "In a crystal of molecules, the gap in r²SCAN+rVV10 was typically 35 to 45% narrower than by G₀W₀ in our tests."], "caution": "Some of these results are doubtful; see the notes after them.", "values": {"sites": {"C1": {"Vzz_1e21_V_per_m2": -3.75, "asymmetry": 0.55}, "C2": {"Vzz_1e21_V_per_m2": 2.82, "asymmetry": 0.3}, "C3": {"Vzz_1e21_V_per_m2": 3.28, "asymmetry": 0.26}, "C4": {"Vzz_1e21_V_per_m2": 2.5, "asymmetry": 0.23}, "C5": {"Vzz_1e21_V_per_m2": 3.17, "asymmetry": 0.79}, "C6": {"Vzz_1e21_V_per_m2": 1.5, "asymmetry": 0.32}, "C7": {"Vzz_1e21_V_per_m2": 5.43, "asymmetry": 0.08}, "C8": {"Vzz_1e21_V_per_m2": 3.19, "asymmetry": 0.82}, "C9": {"Vzz_1e21_V_per_m2": -2.07, "asymmetry": 0.06}, "C10": {"Vzz_1e21_V_per_m2": 3.09, "asymmetry": 0.17}, "C11": {"Vzz_1e21_V_per_m2": 3.97, "asymmetry": 0.27}, "C12": {"Vzz_1e21_V_per_m2": -3.78, "asymmetry": 0.73}, "C13": {"Vzz_1e21_V_per_m2": 5.41, "asymmetry": 0.09}, "H1": {"Vzz_1e21_V_per_m2": 2.67, "asymmetry": 0.1, "isotope": "2H", "quadrupole_coupling_size_MHz": 0.184, "highest_NQR_line_MHz": 0.143}, "H2": {"Vzz_1e21_V_per_m2": 2.8, "asymmetry": 0.08, "isotope": "2H", "quadrupole_coupling_size_MHz": 0.193, "highest_NQR_line_MHz": 0.149}, "H3": {"Vzz_1e21_V_per_m2": 2.76, "asymmetry": 0.06, "isotope": "2H", "quadrupole_coupling_size_MHz": 0.191, "highest_NQR_line_MHz": 0.146}, "H4": {"Vzz_1e21_V_per_m2": 2.76, "asymmetry": 0.04, "isotope": "2H", "quadrupole_coupling_size_MHz": 0.191, "highest_NQR_line_MHz": 0.145}, "H5": {"Vzz_1e21_V_per_m2": 2.9, "asymmetry": 0.07, "isotope": "2H", "quadrupole_coupling_size_MHz": 0.2, "highest_NQR_line_MHz": 0.154}, "H6": {"Vzz_1e21_V_per_m2": 2.68, "asymmetry": 0.03, "isotope": "2H", "quadrupole_coupling_size_MHz": 0.185, "highest_NQR_line_MHz": 0.14}, "H7": {"Vzz_1e21_V_per_m2": 2.76, "asymmetry": 0.1, "isotope": "2H", "quadrupole_coupling_size_MHz": 0.191, "highest_NQR_line_MHz": 0.148}, "H8": {"Vzz_1e21_V_per_m2": 2.67, "asymmetry": 0.11, "isotope": "2H", "quadrupole_coupling_size_MHz": 0.184, "highest_NQR_line_MHz": 0.143}, "H9": {"Vzz_1e21_V_per_m2": 2.75, "asymmetry": 0.04, "isotope": "2H", "quadrupole_coupling_size_MHz": 0.19, "highest_NQR_line_MHz": 0.144}, "H10": {"Vzz_1e21_V_per_m2": 2.77, "asymmetry": 0.1, "isotope": "2H", "quadrupole_coupling_size_MHz": 0.191, "highest_NQR_line_MHz": 0.148}, "H11": {"Vzz_1e21_V_per_m2": 2.75, "asymmetry": 0.11, "isotope": "2H", "quadrupole_coupling_size_MHz": 0.19, "highest_NQR_line_MHz": 0.148}, "H12": {"Vzz_1e21_V_per_m2": 2.84, "asymmetry": 0.06, "isotope": "2H", "quadrupole_coupling_size_MHz": 0.196, "highest_NQR_line_MHz": 0.15}, "H13": {"Vzz_1e21_V_per_m2": 2.68, "asymmetry": 0.07, "isotope": "2H", "quadrupole_coupling_size_MHz": 0.185, "highest_NQR_line_MHz": 0.142}, "H14": {"Vzz_1e21_V_per_m2": 2.79, "asymmetry": 0.08, "isotope": "2H", "quadrupole_coupling_size_MHz": 0.193, "highest_NQR_line_MHz": 0.149}, "O1": {"Vzz_1e21_V_per_m2": -14.4, "asymmetry": 0.03, "isotope": "17O", "quadrupole_coupling_size_MHz": 8.94, "highest_NQR_line_MHz": 2.68}, "O2": {"Vzz_1e21_V_per_m2": -14.3, "asymmetry": 0.02, "isotope": "17O", "quadrupole_coupling_size_MHz": 8.83, "highest_NQR_line_MHz": 2.65}, "O3": {"Vzz_1e21_V_per_m2": 16.5, "asymmetry": 0.43, "isotope": "17O", "quadrupole_coupling_size_MHz": 10.2, "highest_NQR_line_MHz": 2.96}, "O4": {"Vzz_1e21_V_per_m2": 15.3, "asymmetry": 0.41, "isotope": "17O", "quadrupole_coupling_size_MHz": 9.49, "highest_NQR_line_MHz": 2.76}, "O5": {"Vzz_1e21_V_per_m2": 15.2, "asymmetry": 0.32, "isotope": "17O", "quadrupole_coupling_size_MHz": 9.43, "highest_NQR_line_MHz": 2.77}, "O6": {"Vzz_1e21_V_per_m2": 11.7, "asymmetry": 0.06, "isotope": "17O", "quadrupole_coupling_size_MHz": 7.25, "highest_NQR_line_MHz": 2.17}, "O7": {"Vzz_1e21_V_per_m2": 11.8, "asymmetry": 0.06, "isotope": "17O", "quadrupole_coupling_size_MHz": 7.32, "highest_NQR_line_MHz": 2.19}, "N": {"Vzz_1e21_V_per_m2": 6.02, "asymmetry": 0.86, "isotope": "14N", "quadrupole_coupling_size_MHz": 2.97, "highest_NQR_line_MHz": 2.87}, "S": {"Vzz_1e21_V_per_m2": 4.63, "asymmetry": 0.23, "isotope": "33S", "quadrupole_coupling_size_MHz": 7.77, "highest_NQR_line_MHz": 3.92}, "Cl": {"Vzz_1e21_V_per_m2": 34.7, "asymmetry": 0.12, "Vzz_axis": "towards a neighbouring C", "isotope": "35Cl", "quadrupole_coupling_size_MHz": 68.6, "highest_NQR_line_MHz": 34.4}}}, "structure": {"cell": {"a": 7.84, "b": 8.537, "c": 11.649, "alpha": 92.28, "beta": 105.22, "gamma": 89.62}, "sites": [["C", "2i", 0.009, 0.2113, 0.4478], ["C", "2i", 0.0246, 0.0974, 0.3628], ["C", "2i", 0.1238, 0.9899, 0.6953], ["C", "2i", 0.1484, 0.7627, 0.5207], ["C", "2i", 0.203, 0.3742, 0.9069], ["C", "2i", 0.2107, 0.8644, 0.0399], ["C", "2i", 0.2274, 0.5926, 0.7976], ["C", "2i", 0.2618, 0.3417, 0.1286], ["C", "2i", 0.2829, 0.9613, 0.6666], ["C", "2i", 0.2965, 0.8504, 0.5787], ["C", "2i", 0.2991, 0.2793, 0.0127], ["C", "2i", 0.3069, 0.0161, 0.0653], ["C", "2i", 0.3442, 0.5247, 0.2876], ["H", "2i", 0.0906, 0.6257, 0.7888], ["H", "2i", 0.1502, 0.0768, 0.3426], ["H", "2i", 0.1152, 0.0808, 0.7611], ["H", "2i", 0.1239, 0.8589, 0.95], ["H", "2i", 0.1533, 0.6765, 0.451], ["H", "2i", 0.1285, 0.854, 0.1021], ["H", "2i", 0.2387, 0.5209, 0.7207], ["H", "2i", 0.2104, 0.5696, 0.2745], ["H", "2i", 0.3021, 0.766, 0.0541], ["H", "2i", 0.3127, 0.695, 0.8099], ["H", "2i", 0.3677, 0.4323, 0.3517], ["H", "2i", 0.4199, 0.8352, 0.5541], ["H", "2i", 0.4406, 0.285, 0.0208], ["H", "2i", 0.4408, 0.6185, 0.3138], ["O", "2i", 0.0649, 0.3347, 0.838], ["O", "2i", 0.1502, 0.2864, 0.1694], ["O", "2i", 0.2329, 0.1238, 0.9876], ["O", "2i", 0.293, 0.5034, 0.9033], ["O", "2i", 0.3665, 0.4613, 0.1753], ["O", "2i", 0.4092, 0.9215, 0.3311], ["O", "2i", 0.4175, 0.2104, 0.7942], ["N", "2i", 0.4433, 0.0559, 0.1501], ["S", "2i", 0.4725, 0.0671, 0.7445], ["Cl", "2i", 0.193, 0.3234, 0.5187]], "relaxed_in": "r²SCAN+rVV10", "starting_structure": "a measured one from the Crystallography Open Database"}, "ground_state": {"method": "r²SCAN+rVV10", "program": "dft", "energy_above_hull_meV_per_atom": 280, "magnetic_order": "none"}, "notes_on_the_results": {"notes": ["By Löwdin's projections, Cl's p orbital along the axis of Vzz holds 1.28 electrons, and the two across it 1.93 each on average. These counts move charge from anions to cations, so they compare only between sites with like neighbours, and to about 0.03 electron. In our tests such counts followed large changes of a gradient, but not always those of about 10%.", "Where the asymmetry is near 1, Vzz's sign and axis say little.", "The remaining notes are on the crystal's structure and ground state.", "Its volume ends 6% smaller than in the measured structure from which it began. The calculation leaves out thermal and zero-point expansion."]}, "run_times": {"this_property": ["r²SCAN+rVV10 single point with electric field gradients (74 atoms, 60 k-points): 33 s on 16 vCPUs (AMD EPYC).", "r²SCAN+rVV10 single point (74 atoms, 60 k-points): 82 s on 16 vCPUs (Intel Xeon).", "Together these used 31 vCPU-minutes."]}}